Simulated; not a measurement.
{"title": "Selective deposition: HfCp(NMe₂)₃ [(cyclopentadienyl)tris(dimethylamido)hafnium] on a layer of the inhibitor Si(nPr)Cl₃ [trichloro(propyl)silane] on bare W(110)", "layer": {"each_molecule_binds_by": "Si(nPr)Cl₃ → SiC₃H₇* + 3 Cl*", "molecules_in_the_full_cell": 2, "molecules_per_nm2": 1.3, "note": "The layer is taken as given here, whether or not it would form and last at a process's temperature."}, "notation": "A star marks what is bound to the surface, and an inhibitor's group is written as its formula in square brackets.", "series": [{"series": "Selective deposition: HfCp(NMe₂)₃ [(cyclopentadienyl)tris(dimethylamido)hafnium] on a layer of Si(nPr)Cl₃ [trichloro(propyl)silane] on each surface", "what_changes": "the surface"}, {"series": "Selective deposition: each precursor on a layer of Si(nPr)Cl₃ [trichloro(propyl)silane] on bare W(110)", "what_changes": "the precursor"}, {"series": "Selective deposition: HfCp(NMe₂)₃ [(cyclopentadienyl)tris(dimethylamido)hafnium] on a layer of each inhibitor on bare W(110)", "what_changes": "the inhibitor"}], "method": {"slab": "The slab was cut from the bulk crystal, with 4 atomic layers. The lowest 2 are held at the bulk's places. Its pattern was then repeated in a wider cell. Learned potentials proposed the layer's packing. For this record DFT relaxed all but the 42 held atoms of the slab's 112 (W₈₄Si₂C₆H₁₄Cl₆), in a periodic cell of 12.94 by 12.94 Å at 118° (1.48 nm²) that is 30 Å high. Those atoms and that height are the full layer's.", "dft": "Plane-wave PAW DFT, with a cutoff of 510 eV (around which the plane waves fade out), a 2×2 mesh of k-points shifted from Γ by 0.5 and 0.5 of a step, Gaussian smearing of 0.2 eV and a dipole correction. Each gas is one molecule in a box, at the same cutoff. Structures were converged on r²SCAN+rVV10's own forces, to 0.05 eV/Å, or at worst 0.1, unless a doubt says otherwise, by our optimiser, in which a learned potential only chooses the next point. Each energy is then a single point with a search for lower electronic states, magnetic ones included. The values in optB88-vdW and rev-vdW-DF2 are such single points on r²SCAN+rVV10's structures, and not those methods' own minima or saddles.", "search": "The structures were proposed by the potential PET-MAD (PET-MAD-S 1.6, learned from r²SCAN without spin), with D3(BJ) added. For binding, the whole precursor was dropped on the layer from up to 32 starts, and the lowest were briefly annealed with the layer. A reaction's own start counts as bound too, unless the potential's way in to it has a hump that would hinder it. A lower start behind such a hump is noted, or listed as a reaction if it binds by over 1.8 eV. Each search's energies count from the lowest, in DFT, of a few forms of the layer alone, among them any lower one that it had itself made. These reactions were searched, unless a note says otherwise: the sort that is fastest on the clean face and up to two others, at the roomiest places that the layer leaves, and the likeliest of a few sorts of attack on the inhibitor. For each, the precursor was lowered into the layer from up to 32 starts, held with its bonds half made, and annealed. The lowest structures were climbed to saddles, or scanned along those bonds. Where the top was low, the precursor was also drawn back out by stages, to look for a higher point on its way in. DFT then converged the best path's top and its products, but didn't follow the path between them. A saddle has a negative curvature in DFT along the reacting bonds, and may have soft unstable motions besides. Where none was reached, the top is a structure that springs held, without the springs' energy, which can lie above or below the true saddle. Where the way in has a top too, the values are for the one whose free energy at 500 K is estimated to be higher, and each rate takes whichever is higher by its own method and temperature. A second learned potential also annealed some of the best structures, and its structure is used where DFT found that clearly lower. A lower pose or path, or another reaction altogether, may exist.", "states": "All of these are r²SCAN+rVV10's, unless a key names another method. An atom's number is its place in the cell, and a bonded neighbour is any atom within about 1.3 times the sum of the covalent radii, which at a saddle can be a mere contact. Energies count from the surface before the step, with any arriving gas far away. The dipole is the whole cell's, and is positive where its positive end is on top. The room above a site is the mean distance to the inhibitors' nearest heavy atom from points 1.5, 3 and 4.5 Å above it, each counted up to 6 Å. Positions are those of the precursor and the atoms that hold it, with the vacuum along +z.", "rates": "Rates are by transition-state theory, from each named method's energies on r²SCAN+rVV10's structures, with a value for each temperature. The spread is the range of the methods' logarithms. rev-vdW-DF2 and optB88-vdW are close kin, so their agreement shows little. Gases are ideal, with their translation, rigid rotation, symmetry number and spin. Estimated vibrations come from a rule of ours, which turns a gas's rigid motions into soft vibrations and is fitted to calculated ones, so their prefactors are only typical ones. On 919 calculated states, most of them outside that fit, it misses the free energy's thermal part by 12% on average (about 13-fold in a rate at 280 °C), and by far more with bulky ligands, so it's shifted to match a like calculated state where there is one. For a bulky precursor that is bonded or reacting on an insulator's layer, that shift instead comes from fits of ours to how tightly its structure is held, made on about 4,000 calculated states. With each face left out in turn, they miss those states' thermal part by 5% on average (about threefold in a rate at 250 °C). They're less sure in the most crowded states, and at a top that is no saddle. On a conductor's layer the same fits are used, and are less sure, since they were made on insulators. They're corrected there by half of their mean miss on the clean face, for that precursor or else for others. Every site is taken to cover 0.2 nm², to match the calculated one, to ignore its neighbours and to trap each molecule that strikes it while it's empty. Desorption follows from that by detailed balance. “At once” marks a constant over kT/h, about 10¹³ s⁻¹, where this theory fails and no spread is given. A reaction's rate is how fast an unreacted site is converted for good, if that were its only reaction. A product can fall back until its by-product leaves, or until a further step uses it up, which is assumed to take a second. Only the time that a site spends unreacted is counted, so a rate can exceed that step's. An H atom that splits off an arriving molecule on a metal is assumed not to return. The rate includes the wait for a molecule, so it can't exceed the collisions, and methods that all reach that limit may still differ on the barrier. Tunnelling, other conformers and a weakly bound molecule's free gliding are left out, so the spread isn't the whole error. These are single steps on an ideal face, and not rates of growth."}, "known_errors": ["This method's transition states missed our check against measurements: r²SCAN+rVV10 put 18 of 19, mostly of small molecules on silicon and metals, lower against the gas than experiments do, and was off by 0.38 eV on average (76% of their mean size, or 3.7 decades in a rate at 250 °C), and rev-vdW-DF2 by 0.30 eV (59%). A second check judged r²SCAN+rVV10's mean errors by pass marks that we fixed beforehand. Its measurements are mostly of small molecules, and its desorptions mostly of weakly bound ones, near 200 K. The 55 free-energy barriers to desorption from metals were 22% off, mostly too high, which passes, but is no better than guessing one value for all (rev-vdW-DF2 was 30% off, mostly too low, and misses). Without Au and Ag r²SCAN+rVV10's error is 32%, which would miss. The 31 on bare oxides and graphite were 18% off, which passes (rev-vdW-DF2 was 29% off, and misses). The 20 prefactors of desorption were 1.5 decades off, mostly too high, which only just passes, but is no better than guessing one value for all. The 16 free-energy barriers to a first reaction on metals were 26% off, mostly too low, which misses (rev-vdW-DF2 was 26% off, mostly too low, and misses). The 14 free-energy barriers to a layer's decomposition on metals were 51% off, mostly too high, which misses, and is no better than guessing one value for all (rev-vdW-DF2 was 50% off, and misses). The worst was four times too high, in a perfect layer that left its fragments no free site, and 3 more layers gave no value. The 10 chances that a precursor reacts at a collision were 4.2 decades off, too high in 8, which misses, and is no better than guessing one value for all (rev-vdW-DF2 was 4.0 decades off, too high in 8, and misses). About half of those references are our estimates from the dose that saturates a face, whereas the calculation is for its best site. The 12 chances that H₂ or CH₄ reacts at a collision with a metal were 1.6 decades off, too high in 12, which passes (rev-vdW-DF2 was 1.0 decades off, too high in 10, and passes). The 43 full layers' densities were 27% off, which misses. On metals the outcome was right for 42 of 43 molecules that react on heating, and 18 of 27 that leave whole, which misses. Another 5 of its slowest cases hadn't ended. No rate was checked for a precursor of Mo, Ru or Hf, on a native oxide, or for any precursor on a layer.", "The layer is one packing in a small periodic cell, on an ideal slab, and a missing molecule repeats in every cell. A real layer has a range of gaps, and boundaries and dirt, and can spread aside to make room. A co-reactant can also change it, as by hydrolysing a silane's remaining ligands. So these numbers don't say whether a real film grows. No barrier in a layer has been checked against a measurement.", "Forty cases on layers were searched again, from another seed and with twice the effort. In r²SCAN+rVV10, 76 bound states moved by 0.06 eV on average (5% of the binding), and three were lower by 0.2 to 0.9 eV. 126 reactions' tops moved by 0.15 eV (13% of their mean distance from the gas's level): 12 were lower by 0.2 to 1.3 eV, and 14 higher by 0.2 to 1.0. So the fastest rate at 250 °C moved over a hundredfold on 17 of 75 faces. Both searches share their potentials and their rules for sites, and can miss the same path.", "Outside the rates, energies are electronic ones, extrapolated to no smearing, with no zero-point, thermal or entropy terms and no spin–orbit coupling. They hold for this slab and coverage, and the slab's size wasn't varied for this case.", "These are calculated steps on ideal slabs, and no forecast of whether or where a film grows, even where the methods agree. A rule that we built on such steps called 22 of 50 published cases of selective deposition rightly (44%), where always saying “no selectivity” gets 25."], "on_the_full_layer": {"the_layer_alone": {"room_above_the_roomiest_site_Å": 3.1, "work_function_eV": 4.07, "dipole_e_Å": 0.8}, "binding": {"doubts": ["Some of these results are doubtful; see the notes after them."], "value": {"quantity": "adsorption energy of the whole precursor, which is negative where it binds", "eV": {"r²SCAN+rVV10": -1.01, "optB88-vdW": -1.14, "rev-vdW-DF2": -0.81}, "agreement": "The slab's 3 methods with dispersion agree on the sign, and span 0.33 eV, or 33% of r²SCAN+rVV10's value."}, "held_by": "no bond or hydrogen bond, going by distances", "shortest_distances_Å": {"its H to the face's W": 2.13}, "height_of_its_Hf_above_the_undisturbed_layer's_highest_heavy_atom_Å": 1.2, "bader_charge_of_the_bound_molecule_e": 0.07, "notes_on_the_results": {"doubts": ["The search moved inhibitors by up to 1.7 Å across the face, and the energies include that. No barrier to those moves was calculated, so the layer may block more than this shows."]}}, "reactions": [{"sort": "scission of one of its C–H bonds", "equation": "HfCp(NMe₂)₃ → C₁₁H₂₂HfN₃* + H*, by C–H scission", "outcome": "DFT converged a saddle, which in the learned potential leads from the whole precursor to the products.", "doubts": ["Some of these results are doubtful; see the notes after them."], "values": [{"quantity": "energy of the saddle, from the layer and the gas apart", "eV": {"r²SCAN+rVV10": -0.45, "optB88-vdW": -0.47, "rev-vdW-DF2": -0.24}, "agreement": "The slab's 3 methods with dispersion agree on the sign, and span 0.23 eV, or 51% of r²SCAN+rVV10's value."}, {"quantity": "barrier, from the bound precursor to the saddle", "eV": {"r²SCAN+rVV10": 0.56, "optB88-vdW": 0.66, "rev-vdW-DF2": 0.58}, "agreement": "The slab's 3 methods with dispersion span 0.10 eV, or 18% of r²SCAN+rVV10's value."}, {"quantity": "that top less the same reaction's on the clean face, each from its own reactants apart, in its own cell and at its own best site, which needn't be the same one", "eV": {"r²SCAN+rVV10": 3.5, "optB88-vdW": 2.5, "rev-vdW-DF2": 3.09}, "agreement": "The slab's 3 methods with dispersion agree on the sign, and span 1.00 eV, or 29% of r²SCAN+rVV10's value."}, {"quantity": "reaction energy with all the products on the surface, from the layer and the gas apart", "eV": {"r²SCAN+rVV10": -1.57, "optB88-vdW": -1.41, "rev-vdW-DF2": -1.24}, "agreement": "The slab's 3 methods with dispersion agree on the sign, and span 0.33 eV, or 21% of r²SCAN+rVV10's value."}], "states": [{"state": "the reaction's top", "energy_eV": -0.45, "lengths_Å": {"C135–H141": 1.6, "H141–W77": 1.83, "C135–W77": 2.59}, "height_of_its_Hf_above_the_undisturbed_layer's_highest_heavy_atom_Å": 0.9, "bonded_neighbours_Å": {"W77": "H141 1.83, C135 2.59, 10 W at 2.68 to 3.19", "C135": "H140 1.09, H139 1.09, N134 1.40, W77 2.59", "H141": "W77 1.83, W73 2.11"}, "bader_charges_e": {"W77": 0.24, "C135": 0.26, "H141": -0.22}, "work_function_eV": 3.58, "dipole_e_Å": 1.2}, {"state": "the products on the surface", "energy_eV": -1.57, "lengths_Å": {"C135–H141": 2.89, "H141–W77": 3.71, "C135–W77": 2.31}, "height_of_its_Hf_above_the_undisturbed_layer's_highest_heavy_atom_Å": 0.8, "bonded_neighbours_Å": {"W77": "H139 1.95, C135 2.31, 10 W at 2.63 to 3.20", "C135": "H140 1.09, H139 1.19, N134 1.40, W77 2.31, W73 2.58", "H141": "W74 1.90, W69 1.98, W73 2.06"}, "bader_charges_e": {"W77": 0.22, "C135": 0.06, "H141": -0.46}, "work_function_eV": 3.46, "dipole_e_Å": 1.3}], "positions_Å": {"the reaction's top": "W73 7.56 3.32 12.63; W76 10.28 1.68 12.61; W77 10.03 4.35 12.71; Hf113 8.68 3.02 17.89; C114 9.11 4.02 20.16; C115 9.75 4.88 19.23; C116 10.82 4.18 18.65; C117 10.85 2.88 19.21; C118 9.79 2.78 20.15; H119 8.25 4.27 20.77; H120 9.45 5.90 19.00; H121 11.49 4.55 17.89; H122 11.56 2.10 18.97; H123 9.55 1.92 20.74; C124 6.53 4.75 16.54; N125 6.90 3.96 17.69; C126 5.90 4.02 18.73; H127 6.38 5.81 16.79; H128 5.59 4.39 16.09; H129 7.28 4.69 15.75; H130 6.17 3.38 19.58; H131 4.92 3.67 18.36; H132 5.76 5.05 19.11; C133 10.34 1.91 15.63; N134 9.61 3.07 16.02; C135 9.91 4.22 15.29; H136 10.18 1.07 16.31; H137 11.41 2.08 15.50; H138 9.93 1.50 14.65; H139 10.98 4.41 15.15; H140 9.42 5.11 15.68; H141 8.85 4.13 14.09; C142 8.97 -0.04 18.48; N143 8.13 1.06 18.07; C144 6.78 0.59 17.82; H145 8.60 -0.51 19.41; H146 10.00 0.27 18.65; H147 8.98 -0.83 17.71; H148 6.35 0.11 18.72; H149 6.12 1.41 17.52; H150 6.76 -0.16 17.02"}, "notes_on_the_results": {"doubts": ["The search moved inhibitors by up to 1.6 Å across the face, and the energies include that. No barrier to those moves was calculated, so the layer may block more than this shows."]}}], "not_searched": ["No further reaction was searched, since in the learned potential the precursor reacts freely with the face itself."], "rates": {"celsius": [150, 250, 350], "gas_pressure_Pa": 10, "log10_collisions_with_a_site_per_second": [4.1, 4.1, 4.0], "the_whole_molecule": {"vibrations": "estimated", "entropy_of_adsorption_J_per_mol_K_at_250_C_and_1_bar": -228, "desorption": {"log10_prefactor_per_second_at_250_C": 19.8, "arrhenius_activation_energy_eV_at_250_C": {"r²SCAN+rVV10": 1.04, "rev-vdW-DF2": 0.84, "optB88-vdW": 1.16}, "log10_rate_constant_per_second": {"r²SCAN+rVV10": [7.4, 9.8, 11.4], "rev-vdW-DF2": [9.7, 11.7, 13.0], "optB88-vdW": [5.9, 8.6, 10.3], "spread": [3.8, 3.1, 2.7]}}, "log10_share_of_sites_taken_if_it_did_not_react": {"r²SCAN+rVV10": [-3.3, -5.7, -7.3], "rev-vdW-DF2": [-5.6, -7.6, -8.9], "optB88-vdW": [-1.8, -4.5, -6.3], "spread": [3.8, 3.1, 2.6]}}, "reactions": [{"equation": "HfCp(NMe₂)₃ → C₁₁H₂₂HfN₃* + H*, by C–H scission", "note": "By r²SCAN+rVV10 at 250 °C its H could return within a second, so its rate holds only if that H is carried off.", "vibrations": "estimated", "over_its_transition_state_from_the_bound_molecule": {"log10_prefactor_per_second_at_250_C": 13.0, "arrhenius_activation_energy_eV_at_250_C": {"r²SCAN+rVV10": 0.52, "rev-vdW-DF2": 0.53, "optB88-vdW": 0.62}, "log10_rate_constant_per_second": {"r²SCAN+rVV10": [6.8, 8.0, 8.8], "rev-vdW-DF2": [6.7, 7.9, 8.7], "optB88-vdW": [5.7, 7.1, 8.0], "spread": [1.1, 0.9, 0.8]}}, "log10_reverse_rate_constant_per_second": {"r²SCAN+rVV10": [-0.2, 2.4, 4.2], "rev-vdW-DF2": [1.2, 3.5, 5.2], "optB88-vdW": [1.9, 4.1, 5.6], "spread": [2.1, 1.7, 1.4]}, "log10_chance_that_a_colliding_molecule_reacts_before_it_leaves": {"r²SCAN+rVV10": [-0.7, -1.8, -2.6], "rev-vdW-DF2": [-3.1, -3.8, -4.3], "optB88-vdW": [-0.4, -1.5, -2.3], "spread": [2.7, 2.3, 2.0]}, "log10_rate_per_site_per_second": {"r²SCAN+rVV10": [3.5, 2.3, 1.5], "rev-vdW-DF2": [1.1, 0.3, -0.2], "optB88-vdW": [3.7, 2.6, 1.7], "spread": [2.6, 2.3, 1.9]}}]}}, "on_the_layer_with_one_molecule_missing": {"the_layer_alone": {"room_above_the_roomiest_site_Å": 4.6, "work_function_eV": 4.37, "dipole_e_Å": 0.55}, "binding": {"doubts": ["Some of these results are doubtful; see the notes after them."], "value": {"quantity": "adsorption energy of the whole precursor, which is negative where it binds", "eV": {"r²SCAN+rVV10": -3.25, "optB88-vdW": -2.71, "rev-vdW-DF2": -2.72}, "agreement": "The slab's 3 methods with dispersion agree on the sign, and span 0.54 eV, or 17% of r²SCAN+rVV10's value."}, "held_by": "bonding of its Hf to the face's W and bonding of its N to the face's W", "shortest_distances_Å": {"its N to the face's W": 2.28, "its Hf to the face's W": 3.03}, "height_of_its_Hf_above_the_undisturbed_layer's_highest_heavy_atom_Å": -1.4, "bader_charge_of_the_bound_molecule_e": -0.38, "notes_on_the_results": {"doubts": ["The search moved inhibitors by up to 1.8 Å across the face, and the energies include that. No barrier to those moves was calculated, so the layer may block more than this shows."]}}, "reactions": [{"sort": "scission of one of its C–H bonds", "equation": "HfCp(NMe₂)₃ → C₁₁H₂₂HfN₃* + H*, by C–H scission", "outcome": "DFT converged a saddle.", "doubts": ["Some of these results are doubtful; see the notes after them."], "values": [{"quantity": "energy of the saddle, from the layer and the gas apart", "eV": {"r²SCAN+rVV10": -2.98, "optB88-vdW": -2.36, "rev-vdW-DF2": -2.45}, "agreement": "The slab's 3 methods with dispersion agree on the sign, and span 0.62 eV, or 21% of r²SCAN+rVV10's value."}, {"quantity": "barrier, from the bound precursor to the saddle", "eV": {"r²SCAN+rVV10": 0.27, "optB88-vdW": 0.35, "rev-vdW-DF2": 0.27}, "agreement": "The slab's 3 methods with dispersion span 0.08 eV, or 30% of r²SCAN+rVV10's value."}, {"quantity": "that top less the same reaction's on the clean face, each from its own reactants apart, in its own cell and at its own best site, which needn't be the same one", "eV": {"r²SCAN+rVV10": 0.97, "optB88-vdW": 0.62, "rev-vdW-DF2": 0.88}, "agreement": "The slab's 3 methods with dispersion agree on the sign, and span 0.35 eV, or 36% of r²SCAN+rVV10's value."}, {"quantity": "reaction energy with all the products on the surface, from the layer and the gas apart", "eV": {"r²SCAN+rVV10": -4.36, "optB88-vdW": -3.51, "rev-vdW-DF2": -3.65}, "agreement": "The slab's 3 methods with dispersion agree on the sign, and span 0.85 eV, or 19% of r²SCAN+rVV10's value."}], "states": [{"state": "the reaction's top", "energy_eV": -2.98, "lengths_Å": {"C121–H127": 1.44, "H127–W80": 1.84, "C121–W80": 2.49}, "height_of_its_Hf_above_the_undisturbed_layer's_highest_heavy_atom_Å": -1.4, "bonded_neighbours_Å": {"W80": "H127 1.84, C121 2.49, 10 W at 2.68 to 3.23", "C121": "H126 1.09, H125 1.10, N120 1.46, W80 2.49", "H127": "W80 1.84, W79 2.11"}, "bader_charges_e": {"W80": 0.2, "C121": 0.12, "H127": -0.17}, "work_function_eV": 3.27, "dipole_e_Å": 1.46}, {"state": "the products on the surface", "energy_eV": -4.36, "lengths_Å": {"C121–H127": 3.14, "H127–W80": 3.69, "C121–W80": 2.3}, "height_of_its_Hf_above_the_undisturbed_layer's_highest_heavy_atom_Å": -1.4, "bonded_neighbours_Å": {"W80": "C121 2.30, 10 W at 2.64 to 3.18", "C121": "H126 1.12, H125 1.13, N120 1.47, W80 2.30, W75 2.41, W79 2.44", "H127": "W83 1.90, W79 2.01, W78 2.04"}, "bader_charges_e": {"W80": 0.17, "C121": -0.18, "H127": -0.49}, "work_function_eV": 3.27, "dipole_e_Å": 1.45}], "positions_Å": {"the reaction's top": "W72 -5.19 0.58 12.85; W75 -2.51 -1.10 12.76; W76 -2.71 1.66 12.76; W79 0.20 -2.80 12.56; W80 0.03 -0.04 12.70; W81 -0.16 2.75 12.62; Hf99 -3.29 0.40 15.47; C100 -2.40 1.27 17.74; C101 -2.09 -0.10 17.72; C102 -3.30 -0.83 17.79; C103 -4.35 0.11 17.87; C104 -3.81 1.40 17.81; H105 -1.70 2.09 17.75; H106 -1.10 -0.52 17.68; H107 -3.41 -1.90 17.82; H108 -5.39 -0.14 18.00; H109 -4.37 2.33 17.86; C110 -0.90 2.63 15.19; N111 -2.30 2.28 14.94; C112 -3.08 3.43 15.42; H113 -0.71 3.68 14.93; H114 -0.19 1.97 14.62; H115 -0.59 2.50 16.24; H116 -4.15 3.25 15.37; H117 -2.85 4.36 14.84; H118 -2.80 3.70 16.45; C119 -2.06 -2.57 15.51; N120 -1.99 -1.24 14.92; C121 -0.64 -0.69 15.00; H122 -3.10 -2.91 15.53; H123 -1.65 -2.58 16.53; H124 -1.45 -3.29 14.92; H125 -0.04 -1.21 15.76; H126 -0.63 0.36 15.29; H127 0.23 -1.29 14.03; C128 -5.98 -1.09 15.46; N129 -5.46 0.23 15.09; C130 -6.35 1.22 15.73; H131 -6.05 -1.23 16.54; H132 -5.34 -1.90 15.07; H133 -6.98 -1.25 15.04; H134 -7.36 1.13 15.30; H135 -6.43 1.05 16.80; H136 -6.01 2.23 15.54"}, "notes_on_the_results": {"doubts": ["Its saddle wasn't followed down to the reactants and the products.", "The search moved inhibitors by up to 1.7 Å across the face, and the energies include that. No barrier to those moves was calculated, so the layer may block more than this shows."]}}], "not_searched": ["No further reaction was searched, since in the learned potential the precursor reacts freely with the face itself."], "rates": {"celsius": [150, 250, 350], "gas_pressure_Pa": 10, "log10_collisions_with_a_site_per_second": [4.1, 4.1, 4.0], "the_whole_molecule": {"vibrations": "estimated", "entropy_of_adsorption_J_per_mol_K_at_250_C_and_1_bar": -311, "desorption": {"log10_prefactor_per_second_at_250_C": 24.1, "arrhenius_activation_energy_eV_at_250_C": {"r²SCAN+rVV10": 3.18, "rev-vdW-DF2": 2.66, "optB88-vdW": 2.64}, "log10_rate_constant_per_second": {"r²SCAN+rVV10": [-13.8, -6.5, -1.6], "rev-vdW-DF2": [-7.5, -1.5, 2.6], "optB88-vdW": [-7.4, -1.3, 2.7], "spread": [6.4, 5.2, 4.3]}}, "log10_share_of_sites_taken_if_it_did_not_react": {"r²SCAN+rVV10": [0.0, 0.0, 0.0], "rev-vdW-DF2": [0.0, 0.0, 0.0], "optB88-vdW": [0.0, 0.0, 0.0], "spread": [0.0, 0.0, 0.0]}}, "reactions": [{"equation": "HfCp(NMe₂)₃ → C₁₁H₂₂HfN₃* + H*, by C–H scission", "vibrations": "estimated", "over_its_transition_state_from_the_bound_molecule": {"log10_prefactor_per_second_at_250_C": 13.4, "arrhenius_activation_energy_eV_at_250_C": {"r²SCAN+rVV10": 0.22, "rev-vdW-DF2": 0.23, "optB88-vdW": 0.31}, "log10_rate_constant_per_second": {"r²SCAN+rVV10": [10.7, 11.2, 11.6], "rev-vdW-DF2": [10.7, 11.2, 11.5], "optB88-vdW": [9.7, 10.4, 10.9], "spread": [1.0, 0.8, 0.7]}}, "log10_reverse_rate_constant_per_second": {"r²SCAN+rVV10": [-3.5, -0.2, 2.0], "rev-vdW-DF2": [-1.3, 1.5, 3.4], "optB88-vdW": [-0.7, 2.0, 3.8], "spread": [2.8, 2.2, 1.8]}, "log10_chance_that_a_colliding_molecule_reacts_before_it_leaves": {"r²SCAN+rVV10": [0.0, 0.0, 0.0], "rev-vdW-DF2": [0.0, 0.0, 0.0], "optB88-vdW": [0.0, 0.0, 0.0], "spread": [0.0, 0.0, 0.0]}, "log10_rate_per_site_per_second": {"r²SCAN+rVV10": [4.1, 4.1, 4.0], "rev-vdW-DF2": [4.1, 4.1, 4.0], "optB88-vdW": [4.1, 4.1, 4.0], "spread": [0.0, 0.0, 0.0]}}]}}, "run_times": ["annealing of the layer with the learned potential PET-MAD and D3(BJ), 2 runs (98 to 112 atoms): 224 to 567 s each on 16 vCPUs (AMD EPYC).", "search for the precursor's poses on the layer with the learned potential PET-MAD and D3(BJ), 2 runs (136 to 150 atoms): 680 to 870 s each on 16 vCPUs (AMD EPYC, Intel Xeon).", "search for the precursor's reaction in the layer with the learned potential PET-MAD and D3(BJ), 2 runs (136 to 150 atoms): 1,958 to 2,254 s each on 16 vCPUs (AMD EPYC, Intel Xeon).", "r²SCAN+rVV10 relaxation of a molecule in the DFT code, with the learned potential PET-MAD choosing the steps (38 atoms): 99 s on 16 vCPUs (AMD EPYC).", "r²SCAN+rVV10 single point of a molecule in the DFT code, with a search for lower electronic states (38 atoms): 65 s on 16 vCPUs (AMD EPYC).", "r²SCAN+rVV10 relaxation, with the learned potential PET-MAD choosing the steps, 12 runs (98 to 150 atoms): 57 to 1,873 s each on 16 vCPUs (AMD EPYC, Intel Xeon).", "anneals by molecular dynamics, and relaxations with a learned potential, and not DFT, 5 runs (136 to 150 atoms): 56 to 203 s each on one shared H100.", "r²SCAN+rVV10 single point, with a search for lower electronic states, 8 runs (98 to 150 atoms): 803 to 1,841 s each on 16 vCPUs (AMD EPYC, Intel Xeon).", "r²SCAN+rVV10 search for a saddle in the DFT code, with the learned potential PET-MAD choosing the steps, 4 runs (136 to 150 atoms): 320 to 637 s each on 16 vCPUs (AMD EPYC, Intel Xeon).", "rev-vdW-DF2 single point, with a search for lower electronic states, 8 runs (98 to 150 atoms): 429 to 1,768 s each on 16 vCPUs (AMD EPYC, Intel Xeon).", "optB88-vdW single point, with a search for lower electronic states, 8 runs (98 to 150 atoms): 701 to 2,207 s each on 16 vCPUs (AMD EPYC, Intel Xeon).", "rev-vdW-DF2 single point of a molecule in the DFT code, with a search for lower electronic states (38 atoms): 35 s on 16 vCPUs (AMD EPYC).", "optB88-vdW single point of a molecule in the DFT code, with a search for lower electronic states (38 atoms): 25 s on 16 vCPUs (AMD EPYC)."]}